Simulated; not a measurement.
{"formula": "Ga8SbAs7", "space_group": "F-43m", "property": "Mössbauer parameters", "of": {"nucleus": "121Sb"}, "method": {"name": "r²SCAN", "program": "dft", "known_error": "In our tests its isomer shifts missed 16 measured ones by 0.5 mm/s on average, and its quadrupole couplings missed 83 measured ones of various elements, three of them Sb's, by 10% in the median."}, "notes": ["The parameters are for atoms at rest. Velocities are for the γ ray of 37.13 keV.", "The isomer shift is against InSb, from the density at the nucleus by a straight line that is fitted to the measured shifts of 16 sites. In our tests that line put InSb itself at +0.47 mm/s, and not at zero. How well it ranks similar crystals hasn't been tested.", "The values leave out spin–orbit coupling.", "The remaining notes are on the crystal's structure and ground state.", "With spin–orbit coupling a gap in r²SCAN is usually too narrow, so it needn't be nearer the real one than the gap without."], "caution": "The crystal's structure or ground state is in some doubt; see the notes after the results.", "values": {"sites": {"Sb": {"isomer_shift_mm_per_s": 1.19, "quadrupole_coupling_mm_per_s": 0}}}, "structure": {"cell": {"a": 11.455}, "sites": [["Ga", "16e", 0.1295, 0.1295, 0.1295], ["Ga", "16e", 0.6247, 0.6247, 0.6247], ["Sb", "4a", 0, 0, 0], ["As", "4b", 0.5, 0.5, 0.5], ["As", "24g", 0.0001, 0.25, 0.25]], "relaxed_in": "r²SCAN", "starting_structure": "an ordered model of a disordered alloy, made by putting other elements into a structure from the Materials Project or the Crystallography Open Database and relaxing it with the learned potential PET-OMat"}, "ground_state": {"method": "r²SCAN", "program": "dft", "energy_above_hull_meV_per_atom": 18, "magnetic_order": "none"}, "notes_on_the_results": {"notes": ["By Löwdin's projections, Sb's valence shell holds 1.37 s and 3.43 p electrons. These counts move charge from anions to cations, so they compare only between sites with like neighbours, and to about 0.03 electron. In a few test crystals an s electron was worth about −19 mm/s of shift, and a p electron +1.", "The remaining notes are on the crystal's structure and ground state.", "Without spin–orbit coupling, a narrow gap in r²SCAN of a compound of Sb, Te, Hg or Tl can be too wide as well as too narrow."]}, "run_times": {"this_property": ["r²SCAN single point with electric field gradients (16 atoms, 5×5×5 k-mesh): 23 s on 4 vCPUs (Intel Xeon).", "r²SCAN single point (16 atoms, 5×5×5 k-mesh): 40 s on 4 vCPUs (Intel Xeon).", "Together these used 4.2 vCPU-minutes."]}}